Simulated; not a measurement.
{"formula": "Ca3Th2HfP6", "space_group": "C2/m", "property": "effective masses", "method": {"name": "r²SCAN without spin–orbit coupling or phonons, as the bare bands' conductivity masses, averaged over each edge's carriers at 300 K", "program": "The DFT code and BoltzTraP2 26.3.1", "known_error": "We have no test on the bands of thorium, whose masses depend strongly on the functional."}, "notes": ["A carrier's mass is the harmonic mean over directions.", "The distance to the next band is the least at one k-point, among the states within 0.1 eV of the edge.", "In reality an actinide's 5f bands are much changed by spin–orbit coupling and by correlation, which are left out, so the figures for any edge that is made of them are only a rough guide.", "Coordinates of k are in the reciprocal axes of the conventional cell."], "caution": "The crystal's structure or ground state is in some doubt; see the notes after the results.", "values": {"electron_mass_mₑ": 0.27, "electron_masses_by_direction_mₑ": {"along b": 0.24, "at 11° from [101]": 0.25, "at 11° from [10−1]": 0.33}, "electron_density_of_states_mass_mₑ": 0.61, "effective_density_of_conduction_states_at_300_K_per_cm3": 1.2e+19, "conduction_bottom_at": "zone-boundary point k = (0, 1, 0)", "distance_to_the_next_conduction_band_eV": 0.61, "hole_mass_mₑ": 0.47, "hole_masses_by_direction_mₑ": {"along a": 0.4, "along b": 0.41, "normal to the ab plane": 0.71}, "hole_density_of_states_mass_mₑ": 0.72, "effective_density_of_valence_states_at_300_K_per_cm3": 1.5e+19, "valence_top_at": "Γ", "distance_to_the_next_valence_band_eV": 0.0}, "structure": {"cell": {"a": 7.072, "b": 12.252, "c": 7.1, "beta": 109.48}, "sites": [["Ca", "2a", 0, 0, 0], ["Ca", "4g", 0, 0.3317, 0], ["Th", "4h", 0, 0.1663, 0.5], ["Hf", "2d", 0, 0.5, 0.5], ["P", "4i", 0.2626, 0, 0.7316], ["P", "8j", 0.2353, 0.3422, 0.7327]], "relaxed_in": "r²SCAN", "starting_structure": "a calculated one from the Alexandria database"}, "ground_state": {"method": "r²SCAN", "program": "dft", "energy_above_hull_meV_per_atom": 31, "magnetic_order": "none"}, "notes_on_the_results": {"notes": ["Two bands meet at the valence top, to within 5 meV.", "The remaining notes are on the crystal's structure and ground state.", "In r²SCAN, a gap as narrow as this crystal's is often half the real one, or less."]}, "run_times": {"this_property": ["r²SCAN single point with band energies, 6 runs (12 atoms, 100 k-points): from 12 s (bands at 64 k-points) to 26 s (bands at 320 k-points) on 16 vCPUs (Intel Xeon), summing to 2.0 min.", "BoltzTraP2, band interpolation and Boltzmann transport (12 atoms, 5 bands, 708 irreducible k-points): 24 s on 4 vCPUs (AMD EPYC).", "Together these used 34 vCPU-minutes."]}}